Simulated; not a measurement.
{"formula": "Bi2CoRuO8", "space_group": "Cmmm", "property": "magnetic ground state among collinear orders", "method": {"name": "r²SCAN+U (U = 2.3 eV on Co)", "program": "dft", "known_error": "On oxides and halides with a U in our tests, it told rightly whether a magnet has a net moment or is an antiferromagnet in 158 of 184, missed measured ordered moments by 0.3 μB on average, and gave an order to 10 of 11 that really have none. Its competing phases and elements may have used any of our builds. Put on one zero, their energies agreed within 0.13 meV per atom in nine of ten, but about one magnetic run in fifty ended in another state."}, "notes": ["The moments are spins alone, and a site's is that within a sphere whose radius is about 0.4 of its atom's shortest bond. That holds only a third to three quarters of a 4d or 5d ion's spin.", "A label such as O2 counts that element's sites, in the structure's order.", "The values with spin–orbit coupling rest on a further run, with no atom moved and the spins started along c. All the others leave it out.", "The magnetic orders were compared without spin–orbit coupling, which is strong on Ru, and can change which is lowest."], "caution": "Some of these results are doubtful; see the notes after them.", "values": {"magnetic_order": "antiferromagnetic", "kind_of_order_is_decided_in_this_method": true, "net_moment_μB_per_formula_unit": 0.0, "site_moments_μB": {"Co": [2.51, -2.51], "Ru": [1.22, -1.22], "O2": [0.05, -0.05], "O3": [0.09, -0.09]}, "with_spin_orbit": {"sizes_of_spin_moments_μB": {"Co": 2.51, "Ru": 1.21}}, "without_it_on_the_same_k_points": {"sizes_of_spin_moments_μB": {"Co": 2.51, "Ru": 1.22}}, "list_of_orders": [{"order": "the ground state's order (spins opposed in all of the Co–Ru pairs at 3.33 Å, half of the Co–Co pairs at 4.70 Å, all at 6.62 Å, none at 6.66 Å and all at 6.68 Å)", "energy_meV_per_magnetic_atom": -38}, {"order": "spins opposed in all of the Co–Ru pairs at 3.33 Å, half of the Co–Co pairs at 4.70 Å, all at 6.62 Å, none at 6.66 Å and none at 6.68 Å", "energy_meV_per_magnetic_atom": -33}, {"order": "spins opposed in half of the Co–Ru pairs at 3.33 Å, half of the Co–Co pairs at 4.70 Å, all at 6.62 Å, all at 6.66 Å and all at 6.68 Å", "energy_meV_per_magnetic_atom": -32}, {"order": "Co opposed to Ru (spins opposed in all of the Co–Ru pairs at 3.33 Å, none of the Co–Co pairs at 4.70 Å, none at 6.62 Å, none at 6.66 Å and none at 6.68 Å)", "energy_meV_per_magnetic_atom": -9.2}, {"order": "parallel spins", "energy_meV_per_magnetic_atom": 0}]}, "structure": {"cell": {"a": 6.673, "b": 6.637, "c": 6.667}, "sites": [["Bi", "4k", 0, 0, 0.247], ["Co", "2b", 0.5, 0, 0], ["Ru", "2c", 0.5, 0, 0.5], ["O", "4g", 0.2044, 0, 0], ["O", "4h", 0.2072, 0, 0.5], ["O", "8n", 0, 0.3181, 0.2653]], "relaxed_in": "r²SCAN+U (U = 2.3 eV on Co)", "starting_structure": "a calculated one from the Alexandria database"}, "ground_state": {"method": "r²SCAN+U", "program": "dft", "energy_above_hull_meV_per_atom": 76}, "notes_on_the_results": {"notes": ["By their coarse meshes of k-points, the list's energies can be several meV off.", "Spins are opposed in all of the Co–Ru pairs at 3.33 Å and in half of the Co–Co pairs at 4.71 Å.", "This is the lowest state found from 12 collinear starts. The list's distances and energies, per Co or Ru atom, are from rougher runs with fewer k-points, on the structure relaxed from parallel spins. With the two compared states relaxed and with the full k-points, this state lies 41 meV per Co or Ru atom below parallel spins. The list leaves out further states, from −21 up.", "In its magnetic order, a distortion shifts atoms by up to 0.03 Å, which is averaged out in the structure that is given.", "The electrons with a U may settle in several states, and this is the lowest that a search found in this cell.", "The crystal has moments on Ru, which has no U, and in our tests on such compounds so narrow a gap in r²SCAN+U was typically a seventh of HSE06's."]}}